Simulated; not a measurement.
{"formula": "CrAsS", "space_group": "P2_13", "property": "band gap", "method": {"name": "HSE06, without phonons or spin–orbit coupling", "program": "dft", "known_error": "In our tests on 44 magnetic insulators of 3d metals, HSE06 missed the measured gap, mostly an edge of absorption, by 0.7 eV on average, and was usually too wide."}, "notes": ["The least direct gap is taken within one spin.", "HSE06's band edges were sought on its k-mesh, at points where the ground state's bands lie at or near their edges, and where its own levels pointed to a narrower gap. So a place that symmetry doesn't fix is usually taken from those bands, and is only rough.", "HSE06 can open a false gap in a magnetic chalcogenide, pnictide or intermetallic compound of V, Cr, Fe, Co or Ni that is really a metal, or make a real gap far too wide: in one of our tests three times the measured one.", "Coordinates of k are in the reciprocal axes of the conventional cell.", "The remaining notes are on the crystal's structure and ground state.", "r²SCAN can choose the wrong magnetic order, or give one to a crystal that really has none."], "values": {"band_gap_eV": 1.82, "gap_type": "between opposite spins", "valence_top_at": "near k = (0.34, 0.33, 0)", "conduction_bottom_at": "near k = (0.15, 0, 0)", "least_direct_gap_eV": 2.17, "least_direct_gap_at": "near k = (0.39, 0.32, 0.01)"}, "structure": {"cell": {"a": 5.951}, "sites": [["Cr", "4a", 0.2578, 0.2578, 0.2578], ["As", "4a", 0.6357, 0.6357, 0.6357], ["S", "4a", 0.8582, 0.8582, 0.8582]], "relaxed_in": "r²SCAN", "starting_structure": "a guess, made by putting other elements into a known structure and scaling its cell"}, "ground_state": {"method": "r²SCAN", "program": "dft", "energy_above_hull_meV_per_atom": 70, "band_gap_eV": 1.37, "magnetic_order": "ferromagnetic"}, "notes_on_the_results": {"notes": ["The valence top is in the minority spin, and the conduction bottom in the other."]}, "run_times": {"this_property": ["HSE06 single point with band energies (12 atoms, 32 k-points, bands at 4 k-points, spin-polarised): 61 s on 16 vCPUs (AMD EPYC).", "PBEsol+U single point (12 atoms, 3×3×3 k-mesh, spin-polarised): 10 s on 4 vCPUs (AMD EPYC).", "HSE06 single point (12 atoms, 32 k-points, spin-polarised): 39 s on 16 vCPUs (AMD EPYC).", "Together these used 27 vCPU-minutes."]}}